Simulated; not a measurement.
{"formula": "Sb2Se3", "space_group": "R-3m", "property": "electric field gradients and quadrupole couplings", "method": {"name": "r²SCAN+rVV10", "program": "dft", "known_error": "In our tests on 74 crystals, 83 quadrupole couplings of various elements lay typically 10% from the measured ones, and within 25% four times in five, though small ones can be far off."}, "notes": ["The gradients are for atoms at rest. Vzz is the tensor's principal value of largest size. A coupling is the size of eQVzz/h, for the isotope's tabulated quadrupole moment Q (Stone, IAEA, INDC(NDS)-0833, 2021). A site's number counts its element's sites in the structure's order.", "Spin–orbit coupling is left out, which can move the gradients at and beside Sb. In our tests it moved some heavy elements' by next to nothing, and Bi's in Bi₂Se₃ by over half.", "The remaining notes are on the crystal's structure and ground state.", "With spin–orbit coupling a gap in r²SCAN+rVV10 is usually too narrow, so it needn't be nearer the real one than the gap without."], "caution": "The crystal's structure or ground state is in some doubt; see the notes after the results.", "structure": {"cell": {"a": 4.03, "c": 28.992}, "sites": [["Sb", "6c", 0, 0, 0.3981], ["Se", "3a", 0, 0, 0], ["Se", "6c", 0, 0, 0.2153]], "relaxed_in": "r²SCAN+rVV10", "starting_structure": "a calculated one from the Open Quantum Materials Database"}, "values": {"sites": {"Sb": {"Vzz_1e21_V_per_m2": -0.9, "asymmetry": 0.0, "Vzz_axis": "along c", "isotope": "121Sb", "quadrupole_coupling_size_MHz": 11.8, "highest_NQR_line_MHz": 3.54}, "Se1": {"Vzz_1e21_V_per_m2": 9.57, "asymmetry": 0.0}, "Se2": {"Vzz_1e21_V_per_m2": -3.55, "asymmetry": 0.0}}}, "ground_state": {"method": "r²SCAN+rVV10", "program": "dft", "energy_above_hull_meV_per_atom": 17, "magnetic_order": "none"}, "notes_on_the_results": {"notes": ["By Löwdin's projections, Sb's p orbital along the axis of Vzz holds 0.83 electrons, and the two across it 0.82 each on average. These counts move charge from anions to cations, so they compare only between sites with like neighbours, and to about 0.03 electron. In our tests an imbalance of under 0.2 electron followed the gradient poorly.", "The remaining notes are on the crystal's structure and ground state.", "The crystal lies 17 meV per atom above another structure of this formula, a measured one (COD 1537807) in space group Pnma, whose strongest bonds, judged by their lengths, form chains.", "In r²SCAN+rVV10, a gap as narrow as this crystal's is often half the real one, or less."]}, "run_times": {"this_property": ["r²SCAN+rVV10 single point with electric field gradients (5 atoms, 392 k-points): 9 s on 4 vCPUs (AMD EPYC).", "r²SCAN+rVV10 single point (5 atoms, 392 k-points): 10 s on 4 vCPUs (AMD EPYC).", "Together these used 76 vCPU-seconds."]}}